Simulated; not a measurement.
{"material": "amorphous Hf₅₁Al₃₄Ti₁₅ oxide", "nominal_atomic_percent": {"Al": 12.01, "Hf": 18.02, "O": 64.66, "Ti": 5.3}, "how_its_cells_were_made": "The learned potential PET-MAD-S 1.6 cooled 6 melts of about 100 atoms (starting temperature 4200 to 4400 K) at 93 to 96 K/ps, with its pressure corrected to DFT's, to 45% of their starting temperature, and then to 300 K in a few ps. VASP, in r²SCAN+rVV10 without spin, then relaxed each glass's atoms and volume at 0 K. Springs kept the hot anions from pairing. So fast a quench leaves more disorder than a real glass has, and the composition may really crystallise or unmix.", "cell": "Number 1 of 6. One cell's values scatter about the glass's.", "atoms_in_the_cell": {"Al": 12, "Hf": 18, "O": 64, "Ti": 5}, "structure": {"method": "A learned potential's quench, last relaxed in r²SCAN+rVV10 by our DFT code.", "cubic_cell_side_angstrom": 10.414, "positions_angstrom": {"Al": [[9.19, 1.55, 4.84], [0.69, 0.6, 6.34], [9.59, 3.43, 0.29], [4.78, 8.33, 2.43], [3.85, 1.82, 6.06], [8.36, 7.07, 6.97], [7.4, 2.32, 8.7], [5.93, 5.89, 2.88], [10.27, 0.67, 1.77], [8.37, 5.32, 1.8], [7.15, 8.29, 4.66], [2.22, 6.91, 3.56]], "Hf": [[3.79, 3.88, 3.55], [3.15, 5.85, 0.42], [10.0, 5.12, 8.62], [6.95, 7.01, 9.96], [7.39, 9.84, 1.65], [6.0, 0.95, 4.47], [5.09, 4.18, 8.56], [0.1, 7.52, 0.9], [4.73, 6.73, 6.08], [2.1, 2.92, 8.32], [9.16, 9.84, 9.12], [6.25, 9.68, 7.29], [2.06, 10.05, 8.83], [2.07, 2.63, 0.95], [9.45, 5.99, 4.38], [6.77, 4.13, 5.6], [10.02, 9.17, 4.14], [3.28, 0.22, 2.73]], "O": [[6.0, 8.56, 0.9], [8.8, 7.77, 5.24], [0.78, 3.64, 9.76], [3.74, 9.47, 1.15], [4.5, 8.81, 6.43], [6.92, 6.14, 1.34], [0.19, 2.2, 5.67], [2.26, 1.45, 9.75], [3.16, 8.64, 3.42], [1.94, 8.84, 7.18], [1.63, 0.78, 1.85], [5.09, 5.83, 9.83], [1.4, 10.05, 4.9], [2.97, 7.26, 5.22], [0.09, 2.49, 1.43], [7.44, 0.57, 8.61], [10.41, 6.71, 7.38], [1.8, 6.88, 1.74], [9.49, 0.0, 5.72], [0.57, 8.98, 9.8], [0.97, 4.2, 7.15], [8.49, 8.32, 0.17], [3.79, 2.13, 2.21], [8.13, 6.13, 8.58], [4.33, 6.59, 2.01], [2.33, 5.14, 4.2], [5.11, 2.79, 4.84], [8.3, 8.7, 7.78], [6.95, 9.89, 5.37], [8.84, 3.22, 9.09], [5.51, 4.15, 2.3], [8.05, 8.96, 3.21], [8.41, 5.33, 6.11], [6.68, 3.19, 7.41], [0.62, 7.35, 4.23], [7.64, 2.32, 4.92], [9.5, 5.32, 0.3], [9.51, 0.76, 3.33], [10.3, 4.23, 4.16], [3.0, 7.97, 9.49], [5.39, 0.95, 6.57], [3.25, 6.15, 7.51], [5.12, 5.29, 4.53], [3.83, 3.17, 7.31], [5.86, 7.54, 3.7], [6.63, 7.52, 6.27], [7.61, 5.23, 3.6], [5.88, 8.27, 8.8], [2.71, 4.39, 1.74], [5.68, 5.27, 7.01], [9.44, 6.57, 2.43], [0.07, 9.17, 2.09], [6.12, 2.84, 9.92], [0.22, 0.45, 8.11], [5.47, 9.99, 2.95], [2.63, 2.72, 4.83], [8.11, 3.59, 1.38], [8.9, 0.45, 0.57], [4.19, 10.27, 8.89], [1.24, 6.22, 9.59], [3.29, 3.97, 9.68], [3.87, 0.43, 4.72], [6.8, 1.39, 2.25], [2.35, 1.13, 7.06]], "Ti": [[4.5, 8.92, 9.94], [1.83, 7.1, 7.97], [2.99, 9.1, 5.41], [6.42, 2.9, 1.37], [1.2, 3.81, 5.28]]}}, "density": {"method": "The volume that VASP's r²SCAN+rVV10 gave after the learned potential's quench.", "known_error": "It was 4% from the measured density (root mean square) in 45 oxide glasses and dense films.", "g_per_cm3": 7.06}, "thermal_conductivity": {"method": "Calculated by the harmonic theory of Allen and Feldman, in r²SCAN+rVV10 without spin, by our plane-wave PAW DFT code. That relaxed the cell's atoms again at its volume, to 0.003 eV/Å, and found its force constants by perturbation theory, at 500 eV and Γ. They were interpolated to 4×4×4 wavevectors, with the long-ranged forces of the Born charges. A mode's diffusivity sums its couplings to the others by the heat flux, and we gave that sum's delta function a Gaussian's standard deviation of 1.3 meV, which is four spacings of the lower half of the modes. The modes have Bose–Einstein statistics, and the structure is frozen at every temperature. Anharmonicity, the long free paths of sound waves, any electrons' heat and a film's interfaces are left out.", "known_error": "It usually reads low, and it failed its check on films. For about 55 bulk oxide glasses at room temperature, it gave a median 0.8 of the measured value, and 0.65 to 1.1 for eight in ten. About a quarter of those were measured as diffusivities, which we multiplied by our own heat capacities. For 19 oxide and nitride films the median was 0.8 too, but that range was 0.5 to 1.6, and it predicted the changes between one laboratory's films no better than assuming none. In–Zn and In–Ga–Zn oxides read 0.45 to 0.75, and no oxide of Hf or Zr could be checked. Other temperatures are nearly unchecked, and the cold values can be much lower still, as Si₃N₄'s was at 100 K.", "at_300_k_w_per_m_k": 0.914, "along_x_y_and_z_at_300_k_w_per_m_k": [0.883, 0.943, 0.916], "by_temperature_w_per_m_k": {"100 K": 0.376, "150 K": 0.563, "200 K": 0.714, "250 K": 0.829, "300 K": 0.914, "400 K": 1.02, "500 K": 1.09, "600 K": 1.12}}, "dielectric_response": {"method": "Perturbation theory in r²SCAN+rVV10 by our DFT code, on a shifted 2×2×2 mesh, with the ions' part from the harmonic modes at Γ. One soft mode can dominate that part in a cell.", "known_error": "These weren't themselves checked against measurements. In 356 oxide cells both constants were a median 2% above those of a method in VASP, whose static constant erred by about 25% against measured oxides. That one was 1.6 to 1.8 times too high for five of nine films with much La or Zr, and only 0.4 to 0.6 of the four highest measured constants, those of Nb₂O₅, SrTa₂O₆, LaLuO₃ and a bismuth borate.", "electronic_dielectric_constant": 4.1, "static_dielectric_constant": 16.7, "mean_born_charges_e": {"Al": 3.12, "Hf": 4.9, "O": -2.31, "Ti": 4.38}}, "run_times": ["r²SCAN+rVV10 relaxation, perturbation theory with a field and Allen–Feldman sums in our DFT code (99 atoms): 595 s on 16 vCPUs (AMD EPYC)."]}